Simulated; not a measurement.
{"formula": "RbAuS", "space_group": "Cmcm", "property": "relaxed structure and formation energy", "method": {"name": "r²SCAN+rVV10", "program": "our DFT code"}, "notes": ["A learned potential took the relaxation's first steps, and DFT finished it. No distortion of lower symmetry was looked for, except any that an order of spins or orbitals brings, so the crystal may be unstable against one.", "The values with spin–orbit coupling rest on a further run, with no atom moved. All the others leave it out. In our tests on six compounds, our DFT code and VASP differed by 0.01 eV per atom on average in the coupling's effect on the formation energy.", "The hull is built from a list of measured and predicted phases of these elements, in the same method. Most of those were relaxed by a learned potential and then loosely by DFT, which in a few left the potential's cell as it was.", "In our tests the cohesive energies of 22 transition metals missed by 0.4 eV per atom on average, and a compound carries its elements' errors in proportion.", "The formation energy is relative to bcc Rb, fcc Au and orthorhombic S₈.", "The gap in r²SCAN+rVV10 is typically 20 to 30% too narrow, by our tests.", "With spin–orbit coupling a gap in r²SCAN+rVV10 is usually too narrow, so it needn't be nearer the real one than the gap without."], "caution": "Some of these results are doubtful; see the notes after them.", "values": {"formation_energy_eV_per_atom": -0.853, "energy_above_hull_meV_per_atom": 0, "cohesive_energy_eV_per_atom": 3.43, "band_gap_eV": 2.27, "gap_is_direct": false, "least_direct_gap_eV": 2.52, "density_g_per_cm3": 6.05, "volume_Å3_per_atom": 28.8, "magnetic_order": "none", "formation_energy_with_spin_orbit_eV_per_atom": -0.841, "band_gap_with_spin_orbit_eV": 2.12, "least_direct_gap_with_spin_orbit_eV": 2.36, "dimensions_of_bonding": 3, "is_polar": false, "nearest_neighbours_Å": {"Au–S": 2.32, "Rb–S": 3.34}, "neighbours": {"Rb": "5 S (2 at 3.34, 1 at 3.41 and 2 at 3.54 Å) and 2 Au at 3.46 Å", "Au": "2 S at 2.32 Å (180° apart)", "S": "2 Au at 2.32 Å (89° apart) and 5 Rb (2 at 3.34, 1 at 3.41 and 2 at 3.54 Å) [distorted SAu₂Rb₅ pentagonal bipyramid]"}, "shortest_distances_of_other_pairs_Å": {"Au–Au": 3.25, "Rb–Rb": 3.83}, "lowest_mixture_of_other_formulas": [{"formula": "Rb4Au6S5", "space_group": "P-62c", "share_of_atoms": 0.714, "formation_energy_eV_per_atom": -0.715, "structure_is_from": "the Materials Project"}, {"formula": "Rb3AuS2", "space_group": "R-3c", "share_of_atoms": 0.286, "formation_energy_eV_per_atom": -1.095, "structure_is_by_analogy": true}], "energy_above_that_mixture_meV_per_atom": -29}, "measured": ["Measured at an unlisted temperature: a = 6.639 Å, b = 8.119 Å and c = 6.596 Å (Bronger and Kathage, Journal of Alloys and Compounds, 1992; COD 1510281). The relaxed volume is 2.8% smaller. In the measured cell, the relaxed fractional coordinates put every atom within 0.04 Å of its measured place.", "Measured: volume 29.63 Å³/atom (diffraction)."], "structure": {"cell": {"a": 6.546, "b": 8.118, "c": 6.503}, "sites": [["Rb", "4c", 0, 0.3756, 0.25], ["Au", "4a", 0, 0, 0], ["S", "4c", 0, 0.7962, 0.25]], "relaxed_in": "r²SCAN+rVV10", "before_relaxation": {"source": "a calculated one from the Alexandria database", "space_group": "Cmcm", "cell": {"a": 6.652, "b": 10.641, "c": 6.345}, "sites": [["Rb", "4c", 0, 0.3097, 0.25], ["Au", "4a", 0, 0, 0], ["S", "4c", 0, 0.8384, 0.25]]}}, "notes_on_the_results": {"notes": ["The crystal's relaxation moved far from the starting structure.", "Learned potentials relaxed some other structures of this formula and put them higher, and DFT didn't calculate them, so one may still be lower. The nearest are in space groups Pmma and Fddd, and are estimated to lie about 35 and 130 meV per atom higher.", "The relaxed crystal is itself among the listed phases, one from the Materials Project, and the Materials Project or the COD lists a sample in its space group.", "No moments survive from a start with parallel spins.", "The band gap is indirect, from the zone-boundary point k = (0, 1, 0) to a point near k = (0, 0.11, 0). The least direct gap lies at a point near k = (0, 0.11, 0). Here k is in the reciprocal axes of the conventional cell."], "on_the_method": {"known_error": "On compounds with a large volume per atom in our tests, it missed measured formation enthalpies by 0.06 eV per atom and volumes by 1.7% on average. Its competing phases and elements may have used any of our builds. Put on one zero, their energies agreed within 0.13 meV per atom in nine of ten, but about one magnetic run in fifty ended in another state."}}, "run_times": {"relaxation_and_ground_state": ["The learned potential PET-MAD, first guess at the structure, which DFT may not use (6 atoms): 7 s on 4 vCPUs (AMD EPYC).", "Our DFT code, r²SCAN+rVV10 single point, 3 runs (6 atoms): from 9 s (36 k-points) to 16 s (216 k-points) on 4 vCPUs (Intel Xeon), summing to 36 s.", "Our DFT code, r²SCAN+rVV10 relaxation, 2 runs (6 atoms): 14 s (60 k-points, 4 steps) and 20 s (48 k-points, 10 steps) on 4 vCPUs (Intel Xeon).", "Our DFT code, r²SCAN+rVV10 single point with band energies, 4 runs (6 atoms, 60 k-points): from 7 s (bands at 8 k-points) to 12 s (bands at 11 k-points) on 4 vCPUs (Intel Xeon), summing to 38 s.", "Our DFT code, r²SCAN+rVV10+SOC single point with band energies (6 atoms, 36 k-points, bands at 13 k-points): 20 s on 4 vCPUs (Intel Xeon).", "Our DFT code, r²SCAN+rVV10+SOC single point with band energies (6 atoms, 36 k-points, with a search for the band edges over many further k-points): 8 s on 16 vCPUs (Intel Xeon).", "Together these used 11 vCPU-minutes."]}}